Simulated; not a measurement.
{"formula": "Ag2ZnSnS4", "space_group": "I-4", "property": "point defect", "of": {"defect": "Al on Zn's site"}, "method": {"name": "HSE06 supercell at one k-point, with the atoms held where r²SCAN left them after a search in PBEsol, and corrected for its size", "program": "VASP 6.6.1, with our DFT code for the band gap and the permittivities, and pydefect 0.10.1 for the correction"}, "notes": ["Charges from +1 to −1 were calculated, in a supercell of 48 atoms whose images lie 10.7 Å apart. There, at one mean-value k-point, away from Γ, VASP relaxed eleven defect structures with PBEsol, and then, with r²SCAN, the best at each charge that the defect held. A relaxation stops, often at its first step in the second functional, once it is predicted to gain under 4 meV more in the first or 8 meV in the second, and that gain is counted. One that runs out of steps may have up to 50 meV left. The size correction (after Kumagai and Oba) uses a static permittivity of 9.5 to 9.9 by axis.", "VASP then ran HSE06 on four of the defect's structures and on the perfect cell, with the atoms held. Those are the states that were stable in r²SCAN or might become so, and the hybrid hasn't tested any other charge. The valence-band top is the perfect cell's highest level, moved by r²SCAN's step from its k-point to the true top, and the gap of 1.6 eV is HSE06's by our DFT code. These values leave out spin–orbit coupling, which hardly changes the ground state's gap.", "Only the nearest neighbours are listed, so longer bonds may be left out.", "A shallow level's depth isn't the hybrid's own, since the model takes its mass and permittivity from the study in r²SCAN.", "The remaining notes are on the crystal's structure and ground state.", "r²SCAN puts Cu's and Ag's filled d levels too high, so such a compound's gap is typically 0.6 to 1.1 eV too narrow, and can close."], "structure": {"cell": {"a": 5.818, "c": 10.861}, "sites": [["Ag", "2a", 0, 0, 0], ["Ag", "2c", 0, 0.5, 0.25], ["Zn", "2b", 0, 0, 0.5], ["Sn", "2d", 0, 0.5, 0.75], ["S", "8g", 0.2238, 0.2448, 0.6213]], "relaxed_in": "r²SCAN", "starting_structure": "a calculated one from the Alexandria database"}, "values": {"host_band_gap_eV": 1.63, "stable_charges": [1, 0], "transition_levels": [{"charges": "+1/0", "above_valence_band_eV": 1.61, "below_conduction_band_eV": 0.03, "kind": "shallow donor"}]}, "ground_state": {"method": "r²SCAN", "program": "our DFT code", "energy_above_hull_meV_per_atom": 0, "magnetic_order": "none"}, "notes_on_the_results": {"notes": ["As the Fermi level rises through the gap, the defect's charge goes from +1 to 0. (+1/0) is shallow: no deeper state of its electron was found, and a hydrogen-like model with a calculated band mass of 0.17 free-electron masses binds it by roughly 0.026 eV. No negative state was found to be stable in the gap (though the crossing (+1/−1) lies only 0.33 eV inside the conduction band).", "Counting from the valence-band top, the study from r²SCAN's energies, in the same gap, has (+1/0) shallow, about 0.026 eV from the conduction-band bottom by a hydrogen-like model.", "At a charge of +1, it has 4 S at 2.27 Å, where Zn had 4 S at 2.34 Å.", "At a charge of −1 the extra electrons spread widely from each of the search's usual starting structures that settled in PBEsol, whose conduction band lies too low. So three distorted starting structures were relaxed again at a k-point where that band lies 0.39 eV higher. The lowest structure that kept those electrons localised was relaxed in r²SCAN at the usual k-point, and kept them there too."], "on_the_method": {"known_error": "Twenty donors' levels were 0.13 eV from measured ones on average, but the eight deeper than 0.1 eV were 0.3 off and the worst 1.2."}}, "run_times": {"this_property": ["Our DFT code, r²SCAN single point (8 atoms, 4×4×4 k-mesh): 9 s on 4 vCPUs (AMD EPYC).", "Our DFT code, HSE06 single point with band energies (8 atoms, 75 k-points, bands at 1 k-point): 49 s on 16 vCPUs (AMD EPYC).", "Our DFT code, r²SCAN single point with band energies (8 atoms, 5×5×5 k-mesh, bands at 4 k-points): 9 s on 4 vCPUs (AMD EPYC).", "Our DFT code, r²SCAN DFPT Γ-point phonons, permittivity and Born charges with their ground state (8 atoms, 128 k-points, 432-point k-mesh for the density and further k-points of its own for the field's response): 92 s on 16 vCPUs (AMD EPYC).", "pydefect, finite-size charge corrections, 17 runs: 2 to 4 s each on 4 vCPUs, summing to 47 s.", "Its runs, timed or not, include those on the perfect crystal, and the semilocal search for the defect's structures."]}}